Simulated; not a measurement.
{"formula": "Sr4CuAu3", "space_group": "Pmm2", "property": "optical response and colour of a metal", "method": {"name": "r²SCAN", "program": "dft", "known_error": "In our tests on 21 metals, its reflectance near 633 nm missed the measured one by 4 percentage points in the median, but by 19 to 28 in copper, TiN and AuAl₂, and in an earlier test by 38 in VN."}, "notes": ["The spectrum is that of independent particles, without local fields or spin–orbit coupling. The free electrons' damping isn't calculated, but taken as 0.1 eV. The transitions between bands are smeared by 0.1 eV, and their lifetimes, which would smooth peaks and dips, are left out.", "A reflectance is a flat surface's at normal incidence, and the colour is that of its mirror reflection in daylight. They and ε are means over polarisations. The film is free-standing and has that mean ε, and the sunlight is AM1.5G. The sphere is far smaller than the wavelength, and a value for a range is a mean over photon energy. The dip is the lowest clear local minimum from 390 to 750 nm, and its place is only rough.", "r²SCAN puts the filled d bands of Au too high, so any transitions from them begin too low, in a true metal by some tenths of an eV.", "The lowest plasmon is taken as the first energy at which ε₁ rises through zero with an ε₂ under 2, or under 5 if that zero is sharp. The strongest peak of energy loss can lie far higher."], "structure": {"cell": {"a": 4.375, "b": 4.618, "c": 11.569}, "sites": [["Sr", "1a", 0, 0, 0], ["Sr", "1b", 0, 0.5, 0.2792], ["Sr", "1c", 0.5, 0, 0.4993], ["Sr", "1d", 0.5, 0.5, 0.7777], ["Cu", "1a", 0, 0, 0.6962], ["Au", "1b", 0, 0.5, 0.5767], ["Au", "1c", 0.5, 0, 0.2168], ["Au", "1d", 0.5, 0.5, 0.0604]], "relaxed_in": "r²SCAN", "starting_structure": "a calculated one from the Alexandria database"}, "values": {"unscreened_plasma_energy_of_free_electrons_eV": 4.02, "least_unscreened_plasma_energy_over_polarisations_eV": 3.09, "polarisation_of_plasmon_and_onset": "along b", "lowest_plasmon_eV": 7.38, "interband_onset_eV": null, "reflectance_percent": {"450 nm": 41, "550 nm": 48, "633 nm": 55, "650 nm": 55}, "permittivity_at_633_nm": {"ε1": -4.9, "ε2": 9.0}, "dip_in_reflectance": {"wavelength_nm": 390, "reflectance_percent": 35}, "interband_ε2": {"0.5 eV": 20, "0.75 eV": 34, "1 eV": 30, "1.25 eV": 16, "1.5 eV": 13, "2 eV": 8.5, "3 eV": 5.4, "5 eV": 3.9}, "plasmonic_quality_−ε1/ε2_at_633_nm": 0.54, "colour_CIELAB": {"L*": 76, "a*": 2, "b*": 9, "C*": 9}, "sunlight_absorbed_by_an_opaque_piece_percent": 41, "daylight_through_a_10_nm_film_percent": 48, "width_of_hyperbolic_range_eV": 0.0, "absorption_of_a_small_sphere_in_water_um2_per_um3": {"400 to 700 nm": 37, "700 to 1350 nm": 8.4}, "mean_interband_ε2_from_800_to_2500_nm": 23}, "ground_state": {"method": "r²SCAN", "program": "dft", "energy_above_hull_meV_per_atom": 16, "magnetic_order": "none"}, "notes_on_the_results": {"notes": ["The free electrons' plasma energy is 4.02 eV (3.9 along a, 4.9 along b and 3.1 along c). The plasmon is given for light polarised along b, where the crystal conducts best. That polarisation's ε₁ first rises through zero at 5.30 eV, but with an ε₂ of 2.9 that is too damped to count as a plasmon. With such a loss a zero counts only if its width is under a fifth of its energy, and this one's width is 1.96 eV. The lowest zero that is sharp, or has little loss, is the plasmon at 7.38 eV. By axis, the lowest plasmons are: none under 8 eV (a zero at 3.75 eV is too damped) along a, 7.38 eV (a zero at 5.30 eV is too damped) along b and 7.91 eV (a zero at 0.59 eV is too damped) along c.", "Up to 8 eV, the mean ε₂ of the transitions between bands has local peaks of 38 at 0.8 eV and 3.9 at 5.0 eV. For light polarised along b, the ε₂ of the transitions between bands is already over 1 at 0.3 eV, the lowest energy that is looked at, so no onset is given. A clear window, in which it stays under 1 just above the plasmon, is looked for only where the plasmon lies under 5 eV.", "At 633 nm, depending on the polarisation, it reflects 53% along a, 61% along b and 51% along c, a contrast of 10 points.", "Between 0.5 and 5 eV, a small sphere of it in water absorbs with its most prominent peak at 3.96 eV, where its cross-section for each volume is 75 μm² per μm³ and ε is −2.0 + 3.6i for the polarisation that absorbs most. The sphere's plasmon needs ε₁ near −3.5 and a small ε₂.", "From 3.75 eV to 6.07 eV, ε₁ is negative for one polarisation and positive for another, and that is the widest of several such stretches. But to count as hyperbolic it has to be larger in size than ε₂ in both, and no such range is 0.05 eV wide. Within that stretch it comes nearest at 3.98 eV, where ε is 1.1 + 2.0i along a, −1.9 + 3.6i along b and −1.9 + 3.9i along c."]}, "run_times": {"this_property": ["r²SCAN single point with independent-particle optics (8 atoms, 240 k-points, 60-point k-mesh for the optics, 144 bands, k·p interpolation between the k-points): 83 s on 4 vCPUs (AMD EPYC)."]}}